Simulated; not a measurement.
{"formula": "SrEu2SbI3", "space_group": "P4/mmm", "property": "electric field gradients and quadrupole couplings", "method": {"name": "r²SCAN+rVV10", "program": "dft", "known_error": "In our tests on 74 crystals, none a known magnet or with a U, 83 quadrupole couplings lay typically 10% from the measured ones, but small ones can be far off, and in four salts with nearly degenerate d orbitals Fe's Mössbauer splittings were mostly 1.6 to 3 times too large."}, "notes": ["The gradients are for atoms at rest. Vzz is the tensor's principal value of largest size. A coupling is the size of eQVzz/h, for the isotope's tabulated quadrupole moment Q (Stone, IAEA, INDC(NDS)-0833, 2021). A site's number counts its element's sites in the structure's order.", "Spin–orbit coupling is left out, which can move the gradients at and beside Eu, Sb and I. In our tests it moved some heavy elements' by next to nothing, and Bi's in Bi₂Se₃ by over half.", "We haven't compared a gradient at Eu with measurement, so the known error doesn't cover it.", "The gradients are those of the magnetic state, whose order, uneven filling of the orbitals or slight distortion can give a site a gradient or an asymmetry that the structure's symmetry forbids. Where it makes a site's atoms differ, the largest is given. An NQR line leaves out the hyperfine field of that order, which would split it.", "The remaining notes are on the crystal's structure and ground state.", "r²SCAN can make the volume of a compound of divalent Eu 5% too small."], "caution": "Some of these results are doubtful; see the notes after them.", "values": {"sites": {"Sr": {"Vzz_1e21_V_per_m2": -7.08, "asymmetry": 0.0, "isotope": "87Sr", "quadrupole_coupling_size_MHz": 52.2, "highest_NQR_line_MHz": 8.7}, "Eu": {"Vzz_1e21_V_per_m2": -15.4, "asymmetry": 0.03, "isotope": "151Eu", "quadrupole_coupling_size_MHz": 336, "highest_NQR_line_MHz": 101}, "Sb": {"Vzz_1e21_V_per_m2": 0.19, "asymmetry": 0.0, "isotope": "121Sb", "quadrupole_coupling_size_MHz": 2.45, "highest_NQR_line_MHz": 0.736}, "I1": {"Vzz_1e21_V_per_m2": -14.0, "asymmetry": 0.0, "Vzz_axis": "along c", "isotope": "127I", "quadrupole_coupling_size_MHz": 234, "highest_NQR_line_MHz": 70.1}, "I2": {"Vzz_1e21_V_per_m2": -13.6, "asymmetry": 0.24, "Vzz_axis": "at right angles to c", "isotope": "127I", "quadrupole_coupling_size_MHz": 226, "highest_NQR_line_MHz": 67.0}}}, "structure": {"cell": {"a": 6.545, "c": 6.572}, "sites": [["Sr", "1a", 0, 0, 0], ["Eu", "2e", 0, 0.5, 0.5], ["Sb", "1b", 0, 0, 0.5], ["I", "1d", 0.5, 0.5, 0.5], ["I", "2f", 0, 0.5, 0]], "relaxed_in": "r²SCAN+rVV10", "starting_structure": "a calculated one from the Open Quantum Materials Database"}, "ground_state": {"method": "r²SCAN+rVV10", "program": "dft", "energy_above_hull_meV_per_atom": 18, "magnetic_order": "ferromagnetic", "kind_of_order_is_decided_in_this_method": false}, "notes_on_the_results": {"notes": ["By Löwdin's projections, I1's p orbital along the axis of Vzz holds 1.84 electrons, and the two across it 1.72 each on average; I2's p orbital along the axis of Vzz holds 1.84 electrons, and the two across it 1.73 each on average. These counts move charge from anions to cations, so they compare only between sites with like neighbours, and to about 0.03 electron. In our tests an imbalance of under 0.2 electron followed the gradient poorly.", "At Sr, Eu and Sb, a coarser mesh of k-points may change the gradient by up to a quarter, or by 0.04 × 10²¹ V/m² where it is small.", "The remaining notes are on the crystal's structure and ground state.", "The magnetic order is undecided, since the lowest states are too close to rank with confidence.", "The gap depends on the order: in r²SCAN+rVV10 and on the same k-points, another state, with opposed spins and no net moment, has a gap of 0.36 eV.", "r²SCAN puts europium's filled 4f states too high, which often closes a gap, and then makes its magnetic order unreliable. In that functional the crystal's electrons nearly fill whole bands, so the real one may well be a semiconductor.", "Spin–orbit coupling takes the ground state's density of states at the Fermi level from 0.01 to 0.11 per eV per atom.", "r²SCAN+rVV10 can choose the wrong magnetic order in a metal."]}, "run_times": {"this_property": ["r²SCAN+rVV10 single point with electric field gradients, 2 runs (7 atoms, spin-polarised): 61 s (686 k-points) and 2.0 min (1,400 k-points) on 16 vCPUs (Intel Xeon).", "r²SCAN+rVV10 single point (7 atoms, 320 k-points, spin-polarised): 60 s on 16 vCPUs (Intel Xeon).", "Together these used 65 vCPU-minutes."]}}